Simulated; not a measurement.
{"formula": "YAl3N4", "space_group": "Cm", "property": "band gap under pressure", "method": {"name": "r²SCAN, from cells of slightly less and more volume with the shape and atoms relaxed, at 0 K", "program": "dft", "known_error": "In our tests of r²SCAN on nine mostly stiff crystals without moments, the gap's dE/d ln V was on average 1.0 eV from the measured one and its dE/dP 7 meV per GPa, though a soft crystal's error per GPa can be many times that."}, "notes": ["The remaining notes are on the crystal's structure and ground state.", "The gap in r²SCAN is typically 20 to 30% too narrow, by our tests."], "structure": {"cell": {"a": 11.845, "b": 3.27, "c": 5.734, "beta": 118.32}, "sites": [["Y", "2a", 0, 0, 0], ["Al", "2a", 0.236, 0, 0.8851], ["Al", "2a", 0.4981, 0, 0.4855], ["Al", "2a", 0.7509, 0, 0.4139], ["N", "2a", 0.0531, 0, 0.6809], ["N", "2a", 0.3038, 0, 0.2897], ["N", "2a", 0.5733, 0, 0.2668], ["N", "2a", 0.7878, 0, 0.784]], "relaxed_in": "r²SCAN", "starting_structure": "an ordered model of a disordered alloy, made by putting other elements into a structure from the Materials Project or the Crystallography Open Database and relaxing it with the learned potential PET-OMat"}, "values": {"gap_slope_with_pressure_meV_per_GPa": 23.9, "gap_slope_with_log_volume_eV": -4.02, "least_direct_gap_slope_with_log_volume_eV": -6.01, "hydrostatic_bulk_modulus_GPa": 168}, "ground_state": {"method": "r²SCAN", "program": "dft", "energy_above_hull_meV_per_atom": 276, "band_gap_eV": 2.99, "magnetic_order": "none"}, "notes_on_the_results": {"notes": ["With 2% less and more volume (steps of 0.02 in ln V), and the shape and atoms relaxed, the pressure changes by +3.49 and −3.24 GPa, which is a bulk modulus of 168 GPa. Each 1% of volume changes a by 0.37%, b by 0.32% and c by 0.30%, and the angles too.", "The r²SCAN gap changes by +80 meV when squeezed and by −81 meV when stretched, so dE/d ln V is −4.02 eV and dE/dP is 23.9 meV per GPa.", "The least direct gap changes by +120 meV when squeezed and by −121 meV when stretched, so its dE/d ln V is −6.01 eV and its dE/dP is 35.7 meV per GPa."]}, "run_times": {"this_property": ["r²SCAN relaxation in a fixed cell, 7 runs (8 atoms, 384 k-points): from 5 s (2 steps) to 14 s (4 steps) on 16 vCPUs (AMD EPYC), summing to 69 s.", "r²SCAN single point with band energies, 3 runs (8 atoms, 96 k-points, bands at 85 k-points): 9 s each on 4 vCPUs (AMD EPYC), summing to 27 s.", "Together these used 20 vCPU-minutes."]}}